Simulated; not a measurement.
{"formula": "BeCdSn2P4", "space_group": "I-4", "property": "Mössbauer parameters", "of": {"nucleus": "119Sn"}, "method": {"name": "r²SCAN", "program": "dft", "known_error": "In our tests its isomer shifts missed 27 measured ones by 0.12 mm/s on average, and its splittings were typically a quarter off, and too large for tin(II)."}, "notes": ["The parameters are for atoms at rest. Velocities are for the γ ray of 23.87 keV. The splitting has the sign of eQVzz, for the excited level's tabulated quadrupole moment Q of −132 mb (Stone, IAEA, INDC(NDS)-0833, 2021). A site's number counts its element's sites in the structure's order.", "The isomer shift is against CaSnO₃ or SnO₂, from the density at the nucleus by a straight line that is fitted to the measured shifts of 27 sites. How well it ranks similar crystals hasn't been tested.", "Spin–orbit coupling is left out, which can move the gradients at and beside Sn. In our tests it moved some heavy elements' by next to nothing, and Bi's in Bi₂Se₃ by over half.", "The remaining notes are on the crystal's structure and ground state.", "The gap in r²SCAN is typically 20 to 30% too narrow, by our tests."], "structure": {"cell": {"a": 5.638, "c": 11.347}, "sites": [["Be", "2a", 0, 0, 0], ["Cd", "2c", 0, 0.5, 0.25], ["Sn", "2b", 0, 0, 0.5], ["Sn", "2d", 0, 0.5, 0.75], ["P", "8g", 0.2232, 0.2279, 0.8858]], "relaxed_in": "r²SCAN", "starting_structure": "a calculated one from the Open Quantum Materials Database"}, "values": {"sites": {"Sn1": {"isomer_shift_mm_per_s": 1.66, "quadrupole_splitting_mm_per_s": -0.4, "Vzz_1e21_V_per_m2": 4.86, "asymmetry": 0, "Vzz_axis": "along c"}, "Sn2": {"isomer_shift_mm_per_s": 1.61, "quadrupole_splitting_mm_per_s": 0.29, "Vzz_1e21_V_per_m2": -3.53, "asymmetry": 0, "Vzz_axis": "along c"}}, "mean_isomer_shift_mm_per_s": 1.64}, "ground_state": {"method": "r²SCAN", "program": "dft", "energy_above_hull_meV_per_atom": 28, "magnetic_order": "none"}, "notes_on_the_results": {"notes": ["By Löwdin's projections, Sn1's valence shell holds 1.27 s and 2.18 p electrons, of which the p orbital along the axis of Vzz holds 0.71 electrons, and the two across it 0.73 each on average; Sn2's valence shell holds 1.25 s and 2.22 p electrons, of which the p orbital along the axis of Vzz holds 0.76 electrons, and the two across it 0.73 each on average. These counts move charge from anions to cations, so they compare only between sites with like neighbours, and to about 0.03 electron. In our tests an imbalance of under 0.2 electron followed the gradient poorly. In a few test crystals an s electron was worth about +3.6 mm/s of shift, and a p electron −0.4."]}, "run_times": {"this_property": ["r²SCAN single point with electric field gradients (8 atoms, 200 k-points): 11 s on 4 vCPUs (AMD EPYC).", "r²SCAN single point (8 atoms, 200 k-points): 10 s on 4 vCPUs (AMD EPYC).", "Together these used 84 vCPU-seconds."]}}